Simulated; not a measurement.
{"title": "Later ligand exchange, on hydroxylated α-Al₂O₃(0001), with 15.3 bridging OH per nm²: first ZrCl₄ binds at O–H and loses Cl as HCl; then the grafted group loses Cl as HCl to another O–H; and in this step the grafted group loses Cl as HCl to another O–H", "sort": "later ligand exchange", "process": "Steps of this sort occur in a precursor's half-cycle of atomic layer deposition. These molecules and this surface are one of many combinations that were calculated for comparison, and need not be a working process.", "equation": "O–H* + (O)₂ZrCl₂* → (O)₃ZrCl* + HCl", "notation": "A star marks what is bound to the surface. The atoms before a grafted atom count the surface's hydrogens that its ligands have taken, and it may be bonded to more.", "surface": "hydroxylated α-Al₂O₃(0001), with 15.3 bridging OH per nm², carrying the product of O–H* + ZrCl₄ → O–ZrCl₃* + HCl, and then of O–H* + O–ZrCl₃* → (O)₂ZrCl₂* + HCl. Its Zr atom is bonded to two O and one OH of the face's own", "molecules": ["ZrCl₄, zirconium tetrachloride", "HCl, hydrogen chloride"], "series": [{"series": "on several surfaces: first ZrCl₄ binds at X–H and loses Cl as HCl; then the grafted group loses Cl as HCl to another X–H; and in this step the grafted group loses Cl as HCl to another X–H", "what_changes": "the surface", "here": "hydroxylated α-Al₂O₃(0001), with 15.3 bridging OH per nm²"}, {"series": "on hydroxylated α-Al₂O₃(0001), with 15.3 bridging OH per nm²: first MCl₄ binds at O–H and loses Cl as HCl; then the grafted group loses Cl as HCl to another O–H; and in this step the grafted group loses Cl as HCl to another O–H", "what_changes": "the central atom M", "here": "Zr"}, {"series": "on hydroxylated α-Al₂O₃(0001), with 15.3 bridging OH per nm²: first ZrL₄ binds at O–H and loses L as HL; then the grafted group loses L as HL to another O–H; and in this step the grafted group loses L as HL to another O–H", "what_changes": "the ligand L", "here": "Cl"}, {"series": "on hydroxylated α-Al₂O₃(0001), with 15.3 bridging OH per nm²: ZrCl₄ loses one Cl after another, the first as it arrives from the gas", "what_changes": "the number of ligands already lost", "here": 2}], "method": {"slab": "The slab was cut from the bulk crystal, with 4 Al–O₃–Al layers, of which the lowest is held. Each outer Al was replaced by three H. Its back is bare and relaxed. The cell has r²SCAN+rVV10's own lattice constants. For this record DFT relaxed all but the 35 held atoms of the slab's 155 (Al₄₉ZrH₁₉O₈₄Cl₂), in a periodic cell of 12.58 by 12.58 Å at 120° (1.37 nm²) that is 22.5 Å high.", "dft": "Plane-wave PAW DFT in our DFT code, with a cutoff of 540 eV (around which the plane waves fade out), the Γ point alone, Gaussian smearing of 0.01 eV and a dipole correction. Each gas is one molecule in a box, at the same cutoff. Structures were converged on r²SCAN+rVV10's own forces, to 0.03 eV/Å unless a doubt says otherwise, by our optimiser, in which a learned potential only chooses the next point. Each energy is then a single point with a search for lower electronic states, magnetic ones included. The values in HSE06-D3(BJ), rev-vdW-DF2, RPBE and ωB97M-V are such single points on r²SCAN+rVV10's structures, and not those methods' own minima or saddles. RPBE has no dispersion term, so can put a state that dispersion binds, as it does a large adsorbed molecule, far too high.", "search": "Paths were searched with the potential PET-MAD (PET-MAD-S 1.6, learned from r²SCAN without spin), with D3(BJ) added. From 18 choices of reacting atoms it relaxed 199 poses with the bonds half made, tried to climb from 31 of them to saddles, and drove the bonds from 20 other starts, and found 14 paths, repeats included. The choices were of these sorts: at an OH bonded to two Al and one Zr, with that group's own hydrogen; at an OH bonded to two Al, with that group's own hydrogen; at an OH bonded to two Al and one Zr, with the proton of a neighbour, an OH bonded to two Al; at an OH bonded to two Al, with the proton of a neighbour, an OH bonded to two Al. A second learned potential made 138 further searches for saddles. The path that is given began as the second potential's proposal. 5 of the lowest paths were then tried in DFT. The record gives one that runs downhill from the gas if there is one, and otherwise the lowest, preferring those without side reactions. Each saddle has a negative curvature in DFT, and was followed down on both sides. A lower path, or another reaction altogether, may exist.", "zero_point_terms": "They are harmonic, from the vibrations of 11 atoms at and around the reacting bonds, with all the others held. Each is for r²SCAN+rVV10's own states, and needn't suit a method whose value is between others."}, "known_errors": ["This sort of step missed our check against measurements. Against 4 measured apparent activation energies, of silanes with silica's OH and of water with Al–CH₃, with zero-point terms added, r²SCAN+rVV10 was off by 0.27 eV on average (31% of their mean size), and too low in 2. On the same structures the error was 0.26 eV (30%) in HSE06-D3(BJ), 0.28 eV (33%) in rev-vdW-DF2, 0.48 eV (56%) in RPBE. Of 5 differences over 0.3 eV between those cases, r²SCAN+rVV10 had the right sign in 3, and was off by 0.45 eV (55%) on average. One reference was measured in supercritical CO₂, and one is our slope through two measured rates. No barrier of a metal precursor, or on a nitride, was checked. As a rough test of energies, one molecule's ligand exchanges in r²SCAN+rVV10 released this share of a whole cycle's measured heat, which includes the film's condensation: 72% for Al₂O₃.", "In 97 random steps of this kind, searched with one potential, a second search with twice the tries found a path more than 0.1 eV lower, or one with no barrier, in 16, where barriers averaged 0.9 eV. Three slower ones hadn't ended, and neither search can find a mechanism that wasn't among its routes.", "On our structures, mostly of non-metals, VASP's single points repeated 133 of r²SCAN+rVV10's barriers to 0.008 eV on average (1% of their mean size), and 159 reaction energies to 0.012 eV (1%). A finer k-mesh moved such values by under 0.01 eV on average (under 1%), and by 0.17 eV at most.", "Energies are electronic ones, extrapolated to no smearing, with no zero-point, thermal or entropy terms and no spin–orbit coupling. They hold for this slab and coverage, and the slab's size wasn't varied for this case."], "doubts": ["Some of these results are doubtful; see the notes after them."], "reacting_bonds": {"site_and_mechanism": "at an OH bonded to two Al and one Zr, with the proton of a neighbour, an OH bonded to two Al", "bonds_to_form": ["H146–Cl155"], "bonds_to_break": ["O120–H146"], "bonds_free_to_break_or_stay": ["Zr153–Cl155"]}, "outcome": "One saddle was found on the path. After that the atoms had to be dragged into the product's bonding, and fell out of it when they were let go, so the path's end is no minimum. The path's end lies 0.17 eV above the saddle, so the whole step needs more than its barrier. The path's largest rise is from the surface before the step to the products apart.", "values": [{"quantity": "barrier, for a part of the step", "definition": "The energy of the saddle less that of the surface before the step. The path itself starts 0.79 eV above the latter, and no barrier between those two was calculated.", "eV": {"r²SCAN+rVV10": 1.21, "HSE06-D3(BJ)": 1.22, "rev-vdW-DF2": 1.12, "RPBE": 1.11, "ωB97M-V": 1.25}, "agreement": "The slab's 4 methods with dispersion span 0.13 eV, or 11% of r²SCAN+rVV10's value.", "zero_point_term_to_add_eV": {"r²SCAN+rVV10": -0.11}}, {"quantity": "largest rise", "definition": "Each method's own largest rise from one state to a later one, between the reactants and the products, among the states that it calculated. In r²SCAN+rVV10 it's from the surface before the step to the products apart.", "eV": {"r²SCAN+rVV10": 1.59, "HSE06-D3(BJ)": 1.57, "rev-vdW-DF2": 1.42, "RPBE": 1.11, "ωB97M-V": 1.59}, "agreement": "The slab's 4 methods with dispersion span 0.17 eV, or 11% of r²SCAN+rVV10's value.", "zero_point_term_to_add_eV": {"r²SCAN+rVV10": -0.17}}, {"quantity": "reaction energy", "definition": "The energy of the products apart less that of the surface before the step. It's negative where the step releases energy. The surface after was relaxed from this path's end, and may not be in its lowest form.", "eV": {"r²SCAN+rVV10": 1.59, "HSE06-D3(BJ)": 1.57, "rev-vdW-DF2": 1.42, "RPBE": 0.93, "ωB97M-V": 1.59}, "agreement": "The slab's 4 methods with dispersion agree on the sign, and span 0.17 eV, or 11% of r²SCAN+rVV10's value. RPBE, without dispersion, has the same sign as r²SCAN+rVV10.", "zero_point_term_to_add_eV": {"r²SCAN+rVV10": -0.17}}], "notes": ["Where two minima follow each other on the path, the saddle between them wasn't located. They can differ in conformation or in bonding.", "A separate search over sites and conformers found no product of this equation alone that lies more than 0.05 eV below this path's.", "No rate is given, since the barrier or the vibrations that were calculated don't support one."], "states": {"about": "All of these are r²SCAN+rVV10's, unless a key names another method. An atom's number is its place in the cell, and a bonded neighbour is any atom within about 1.3 times the sum of the covalent radii, which at a saddle can be a mere contact. Energies count from the surface before the step, with any arriving gas far away. An imaginary wavenumber is from DFT's curvature along a direction that the optimiser's model gave, so its size is a lower limit. Stiff vibrations are the harmonic ones above 1300 cm⁻¹, of the atoms around the reacting bonds alone. A slab's gap and edges are those of the whole thin slab at its k-points, surface states and underside included, so they aren't the material's own. Where a molecule has no bound empty level, its LUMO is a state of its box. The dipole is the whole cell's, and is positive where its positive end is on top.", "in_order": [{"state": "the surface before the step", "is": "a minimum", "energy_eV": 0.0, "lengths_Å": {"H146–Cl155": 5.04, "O120–H146": 0.96, "Zr153–Cl155": 2.48}, "stiff_vibrations_per_cm": [3607, 3785], "bonded_neighbours_Å": {"O120": "H146 0.96, Al106 1.82, Al99 1.92", "H146": "O120 0.96", "Zr153": "O132 1.91, O121 1.92, O113 2.23, Cl155 2.48, Cl154 2.50", "Cl155": "Zr153 2.48"}, "bader_charges_e": {"O120": -1.47, "H146": 0.6, "Zr153": 2.56, "Cl155": -0.72}, "gap_eV": {"r²SCAN+rVV10": 4.93, "HSE06-D3(BJ)": 6.03}, "band_edges_from_the_vacuum_eV": {"r²SCAN+rVV10": {"highest_filled": -6.88, "lowest_empty": -1.95}, "HSE06-D3(BJ)": {"highest_filled": -7.64, "lowest_empty": -1.61}}, "dipole_e_Å": -0.16}, {"state": "the path's start", "is": "a minimum", "energy_eV": 0.79, "lengths_Å": {"H146–Cl155": 1.82, "O120–H146": 1.04, "Zr153–Cl155": 2.63}, "other_bonds_since_the_reactants": "O120–H134 formed, and O113–H134 parted"}, {"state": "the saddle", "is": "a saddle", "energy_eV": 1.21, "lengths_Å": {"H146–Cl155": 1.32, "O120–H146": 1.91, "Zr153–Cl155": 2.97}, "angles_deg": {"O120–H146–Cl155": 139, "Zr153–Cl155–H146": 78}, "imaginary_wavenumber_per_cm": 369, "stiff_vibrations_per_cm": [2523, 3695], "bonded_neighbours_Å": {"O120": "H134 0.96, Al106 1.84, Al99 1.92", "H146": "Cl155 1.32", "Zr153": "O121 1.92, O132 1.94, O113 1.97, Cl154 2.46, Cl155 2.97", "Cl155": "H146 1.32, Zr153 2.97"}, "bader_charges_e": {"O120": -1.47, "H146": 0.41, "Zr153": 2.58, "Cl155": -0.42}, "gap_eV": {"r²SCAN+rVV10": 5.27, "HSE06-D3(BJ)": 6.04}, "dipole_e_Å": -0.11, "other_bonds_since_the_reactants": "O120–H134 formed, and O113–H134 parted"}, {"state": "intermediate 1", "is": "a minimum", "energy_eV": 0.66, "lengths_Å": {"H146–Cl155": 1.78, "O120–H146": 2.54, "Zr153–Cl155": 4.51}, "other_bonds_since_the_reactants": "O120–H134 and O127–H146 formed, and O113–H134 parted"}, {"state": "the path's end", "is": "no minimum, but the point to which the atoms were dragged", "energy_eV": 1.38, "lengths_Å": {"H146–Cl155": 1.29, "O120–H146": 3.56, "Zr153–Cl155": 5.32}, "other_bonds_since_the_reactants": "O120–H134 formed, and O113–H134 parted"}, {"state": "the surface after the step", "is": "a minimum", "stiff_vibrations_per_cm": [3879], "bonded_neighbours_Å": {"O120": "H134 0.96, Al106 1.82, Al99 1.92", "Zr153": "O121 1.91, O113 1.93, O132 1.93, Cl154 2.43"}, "bader_charges_e": {"O120": -1.46, "Zr153": 2.55}, "gap_eV": {"r²SCAN+rVV10": 5.21, "HSE06-D3(BJ)": 5.96}, "band_edges_from_the_vacuum_eV": {"r²SCAN+rVV10": {"highest_filled": -6.54, "lowest_empty": -1.33}, "HSE06-D3(BJ)": {"highest_filled": -7.28, "lowest_empty": -1.32}}, "dipole_e_Å": 0.11, "other_bonds_since_the_reactants": "O120–H134 formed, and O113–H134 parted"}, {"state": "the leaving gas", "is": "a molecule of HCl", "lengths_Å": {"H146–Cl155": 1.28}, "stiff_vibrations_per_cm": [2970], "bonded_neighbours_Å": {"H146": "Cl155 1.28", "Cl155": "H146 1.28"}, "bader_charges_e": {"H146": 0.29, "Cl155": -0.29}, "homo_lumo_gap_eV": {"r²SCAN+rVV10": 7.77, "HSE06-D3(BJ)": 8.29}}]}, "structures": {"about": "Positions in Å of the reacting groups and the atoms that hold them, with the vacuum along +z. The slab is periodic in its plane, so two bonded atoms may be printed a cell apart. The minima and saddles are r²SCAN+rVV10's.", "the path's start": "Al99 -3.55 11.50 11.37; Al106 -6.33 10.87 11.69; O113 -3.87 12.91 12.58; O120 -4.71 10.40 12.69; O121 -5.64 15.13 12.53; O132 -6.67 12.36 12.62; H134 -4.15 9.57 12.69; H146 -4.64 10.80 13.65; Zr153 -5.47 13.53 13.64; Cl154 -6.37 14.73 15.61; Cl155 -4.83 11.58 15.28", "the saddle": "Al99 -3.58 11.46 11.41; Al106 -6.29 10.87 11.72; O113 -3.84 12.93 12.60; O120 -4.73 10.52 12.63; O121 -5.65 15.15 12.57; O132 -6.68 12.39 12.64; H134 -4.32 9.64 12.69; H146 -3.79 11.11 14.18; Zr153 -5.44 13.54 13.59; Cl154 -6.16 14.30 15.81; Cl155 -4.05 11.61 15.37", "the surface after the step": "Al99 -3.58 11.40 11.41; Al106 -6.31 10.88 11.72; O113 -3.82 12.89 12.63; O120 -4.77 10.44 12.57; O121 -5.67 15.19 12.61; O132 -6.71 12.40 12.63; H134 -4.46 10.53 13.48; Zr153 -5.41 13.53 13.52; Cl154 -5.46 13.38 15.94"}, "notes_on_the_results": {"doubts": ["The path's start lies 0.79 eV above the surface before the step. No path up to it was converged, so a higher saddle may lie there.", "By the path's start, O113–H134 parted too. The equation doesn't show that, and the energies include it.", "By intermediate 1, O127–H146 formed too. The equation doesn't show that, and the energies include it."]}, "run_times": ["search for the lowest product with the learned potential PET-MAD and D3(BJ), 3 runs (155 to 159 atoms): 374 to 921 s each on 16 vCPUs (AMD EPYC, Intel Xeon).", "first guesses at the step's saddles with the learned potential PET-MAD and D3(BJ), 3 runs (155 to 159 atoms): 649 to 868 s each on 16 vCPUs (AMD EPYC).", "relaxations with a learned potential, and not DFT, 3 runs (153 to 157 atoms): 15 to 40 s each on one shared H100.", "checks of the proposed structures with the learned potential PET-MAD and D3(BJ), 4 runs (155 to 159 atoms): 33 to 172 s each on 8 vCPUs (AMD EPYC, Intel Xeon).", "r²SCAN+rVV10 relaxation in our DFT code, with the learned potential PET-MAD choosing the steps, 19 runs (153 to 157 atoms): 34 to 577 s each on 16 vCPUs (AMD EPYC, Intel Xeon, Intel Xeon 6975P-C).", "r²SCAN+rVV10 single point in our DFT code, with a search for lower electronic states, 25 runs (153 to 157 atoms): 46 to 413 s each on 16 vCPUs (AMD EPYC, AMD EPYC 9755, Intel Xeon, Intel Xeon 6975P-C).", "r²SCAN+rVV10 relaxation of a molecule in our DFT code, with the learned potential PET-MAD choosing the steps, 2 runs (2 to 5 atoms): 16 to 17 s each on 8 vCPUs (AMD EPYC).", "r²SCAN+rVV10 single point of a molecule in our DFT code, with a search for lower electronic states, 2 runs (2 to 5 atoms): 11 to 25 s each on 8 vCPUs (AMD EPYC).", "relaxations with the learned potential PET-MAD and D3(BJ), 3 runs (153 to 157 atoms): 50 to 267 s each on 16 vCPUs (AMD EPYC, Intel Xeon).", "search for the step's paths with the learned potential PET-MAD and D3(BJ) (155 atoms): 5,186 s on 16 vCPUs (Intel Xeon).", "searches for saddles and their ends with a learned potential, and not DFT, 3 runs (155 atoms): 9 to 151 s each on one shared H100.", "turning groups about their bonds, with no energies: 3 s on 4 vCPUs (AMD EPYC).", "r²SCAN+rVV10 search for saddles and their ends in our DFT code, with the learned potential PET-MAD choosing the steps (155 atoms): 12,498 s on 16 vCPUs (Intel Xeon).", "rev-vdW-DF2 single point of a molecule in our DFT code, with a search for lower electronic states (2 atoms): 19 s on 8 vCPUs (Intel Xeon).", "RPBE single point of a molecule in our DFT code, with a search for lower electronic states (2 atoms): 9 s on 8 vCPUs (Intel Xeon).", "HSE06-D3(BJ) single point of a molecule in our DFT code, with a search for lower electronic states (2 atoms): 21 s on 8 vCPUs (Intel Xeon).", "ωB97M-V single point of a molecule in our DFT code, with a search for lower electronic states (2 atoms): 56 s on 8 vCPUs (Intel Xeon).", "rev-vdW-DF2 single point in our DFT code, with a search for lower electronic states (155 atoms): 73 s on 16 vCPUs (Intel Xeon).", "RPBE single point in our DFT code, with a search for lower electronic states (155 atoms): 44 s on 16 vCPUs (Intel Xeon 6975P-C).", "HSE06-D3(BJ) single point in our DFT code, with a search for lower electronic states (155 atoms): 16 s on one H100.", "ωB97M-V single point in our DFT code, with a search for lower electronic states (155 atoms): 27 s on one H100.", "rev-vdW-DF2 single points on 2 structures in our DFT code, with a search for lower electronic states (155 atoms): 113 s on 16 vCPUs (Intel Xeon).", "RPBE single points on 2 structures in our DFT code, with a search for lower electronic states (155 atoms): 115 s on 16 vCPUs (Intel Xeon).", "HSE06-D3(BJ) single points on 2 structures in our DFT code, with a search for lower electronic states (155 atoms): 27 s on one H100.", "ωB97M-V single points on 2 structures in our DFT code, with a search for lower electronic states (155 atoms): 46 s on one H100.", "r²SCAN+rVV10 force constants by finite differences in our DFT code, 3 runs (153 to 155 atoms): 658 to 1,042 s each on 16 vCPUs (Intel Xeon, Intel Xeon 6975P-C).", "r²SCAN+rVV10 force constants by finite differences in our DFT code (2 atoms): 40 s on 8 vCPUs (Intel Xeon)."]}